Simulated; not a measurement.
{"formula": "Ca2Mg6Zn3", "space_group": "P-62m", "property": "plasma frequency and Fermi velocity", "method": {"name": "r²SCAN", "program": "The DFT code and BoltzTraP2 26.3.1", "known_error": "In our tests on 28 metals, its plasma frequencies missed the measured ones by 13% in the median and were mostly too high, most of all in the magnets Fe and FeSn, at 1.7 and 2.6 times the measured."}, "notes": ["BoltzTraP2 interpolated the bands from 1092 irreducible k-points. The sums over the Fermi surface are at 300 K, without spin–orbit coupling. The plasma frequency is Drude's, unscreened. All electrons are taken to have one mean free path λ, which isn't calculated. Correlations that make electrons heavier are left out."], "structure": {"cell": {"a": 8.3, "c": 4.457}, "sites": [["Ca", "2c", "1/3", "2/3", 0], ["Mg", "3f", 0.21, 0, 0], ["Mg", "3g", 0.7137, 0, 0.5], ["Zn", "3g", 0.3897, 0, 0.5]], "relaxed_in": "r²SCAN", "starting_structure": "a calculated one from the Alexandria database"}, "values": {"plasma_frequency_eV": 5.09, "rms_fermi_velocity_1e5_m_per_s": 6.34, "resistivity_times_mean_free_path_1e-16_ohm_m2": 13.2, "lowest_plasma_frequency_eV": 4.26, "highest_plasma_frequency_eV": 6.43, "resistivity_times_mean_free_path_along_best_axis_1e-16_ohm_m2": 9.29, "resistivity_times_mean_free_path_along_worst_axis_1e-16_ohm_m2": 16.7}, "ground_state": {"method": "r²SCAN", "program": "dft", "energy_above_hull_meV_per_atom": 107, "magnetic_order": "none"}, "notes_on_the_results": {"notes": ["The plasma frequency is 4.26 eV in the ab plane and 6.43 along c, with a root mean square of 5.09. On their own k-mesh, these sums have 0.60 states per eV and atom at the Fermi level.", "The resistivity times λ is 16.7 × 10⁻¹⁶ Ω m² in the ab plane and 9.29 along c, with a harmonic mean of 13.2."]}, "run_times": {"this_property": ["r²SCAN single point with band energies (11 atoms, 225 k-points, bands at 42 k-points): 25 s on 4 vCPUs (Intel Xeon).", "r²SCAN single point with band energies, 8 runs (11 atoms, 225 k-points): from 12 s (bands at 80 k-points) to 37 s (bands at 1,092 k-points) on 16 vCPUs (Intel Xeon), summing to 2.9 min.", "BoltzTraP2, band interpolation and Boltzmann transport, 5 runs (11 atoms): from 4 s (8 bands, 42 irreducible k-points) to 14 s (7 bands, 1,092 irreducible k-points) on 4 vCPUs (AMD EPYC), summing to 34 s.", "Together these used 50 vCPU-minutes."]}}